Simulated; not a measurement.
{"formula": "LaPSe4", "space_group": "P2_1/m", "property": "relaxed structure and formation energy", "method": {"name": "r²SCAN+rVV10", "program": "dft", "known_error": "On layered crystals in our tests, it missed measured formation enthalpies by 0.08 eV per atom and volumes by 1.9% on average. Its competing phases and elements may have used any of our builds. Put on one zero, their energies agreed within 0.13 meV per atom in nine of ten, but about one magnetic run in fifty ended in another state."}, "notes": ["The hull is built from a list of measured and predicted phases of these elements, in the same method. Most of those were relaxed by a learned potential and then loosely by DFT, which in a few left the potential's cell as it was.", "A label such as Se1 counts that element's sites, in the structure's order.", "The formation energy is relative to double hcp La, black P (measured enthalpies usually start from red P or else from white P, which lies higher) and trigonal Se.", "The gap in r²SCAN+rVV10 is typically 20 to 30% too narrow, by our tests."], "values": {"formation_energy_eV_per_atom": -1.061, "energy_above_hull_meV_per_atom": 37, "cohesive_energy_eV_per_atom": 4.16, "band_gap_eV": 1.6, "gap_is_direct": false, "least_direct_gap_eV": 1.63, "density_g_per_cm3": 4.69, "volume_Å3_per_atom": 28.68, "magnetic_order": "none", "dimensions_of_bonding": 2, "is_polar": false, "nearest_neighbours_Å": {"P–Se": 2.16, "La–Se": 2.98}, "neighbours": {"La": "8 Se (6 at 2.98 to 3.09 and 2 at 3.54 Å) [1 more Se at 4.12 Å]", "P": "4 Se (1 at 2.16, 2 at 2.22 and 1 at 2.24 Å)", "Se1": "1 P at 2.16 Å and 1 La at 2.98 Å", "Se2": "1 P at 2.24 Å and 3 La (1 at 3.09 and 2 at 3.54 Å)", "Se3": "1 P at 2.22 Å and 2 La at 3.08 Å"}, "shortest_distances_of_other_pairs_Å": {"La–P": 3.61}, "lowest_mixture_of_other_formulas": [{"formula": "LaSe2", "space_group": "P2_1/c", "share_of_atoms": 0.5, "formation_energy_eV_per_atom": -2.043, "structure_is_from": "the Materials Project"}, {"formula": "P2Se3", "space_group": "P2_1/c", "share_of_atoms": 0.312, "formation_energy_eV_per_atom": -0.069, "structure_is_by_analogy": true}, {"formula": "P2Se7", "space_group": "P-1", "share_of_atoms": 0.188, "formation_energy_eV_per_atom": -0.041, "structure_is_by_analogy": true}], "energy_above_that_mixture_meV_per_atom": -10}, "structure": {"cell": {"a": 6.877, "b": 6.819, "c": 7.355, "beta": 93.87}, "sites": [["La", "2e", 0.2149, 0.25, 0.435], ["P", "2e", 0.705, 0.25, 0.2842], ["Se", "2e", 0.4435, 0.25, 0.1047], ["Se", "2e", 0.6469, 0.25, 0.5808], ["Se", "4f", 0.1039, 0.0037, 0.7639]], "relaxed_in": "r²SCAN+rVV10", "before_relaxation": {"source": "a calculated one from the Open Quantum Materials Database", "space_group": "P-1", "cell": {"a": 6.856, "b": 6.867, "c": 8.36, "alpha": 85.5, "beta": 89.81, "gamma": 89.19}, "sites": [["La", "2i", 0.2446, 0.2114, 0.0545], ["P", "2i", 0.2492, 0.7014, 0.1977], ["Se", "2i", 0.0058, 0.1027, 0.7596], ["Se", "2i", 0.2462, 0.6509, 0.9342], ["Se", "2i", 0.2515, 0.4312, 0.3515], ["Se", "2i", 0.4968, 0.1072, 0.7628]]}}, "notes_on_the_results": {"notes": ["DFT reaches this structure both by itself and after a learned potential has taken the relaxation's first steps. No distortion of lower symmetry was looked for, except any that an order of spins or orbitals brings, so the crystal may be unstable against one.", "The crystal's relaxation began in space group P-1 with 12 atoms in the primitive cell, and ended within 0.03 Å of the higher symmetry of space group P2_1/m.", "Through its 8 Se, La shares edges with 4 La and 4 P, and corners with 2 La. Through its 4 Se, P shares edges with 4 La.", "The strongest bonds, judged by their lengths, form layers, and the shortest contact between those is Se–Se at 3.71 Å.", "The crystal lies 37 meV per atom above another structure of this formula, one built by analogy with a form of LaPS₄, in space group I4_1/acd. That structure has a formation energy of −1.098 eV per atom and 28.3 Å³ per atom, and is listed with 48 atoms in its primitive cell. On its own mesh of k-points, that structure's gap is 2.0 eV in r²SCAN+rVV10.", "No moments survive from a start with parallel spins.", "The band gap is indirect, from Γ to the zone-boundary point k = (0.5, 0, −0.5). The least direct gap lies at a point near k = (0.07, 0, −0.4). Here k is in the reciprocal axes of the conventional cell."]}, "run_times": {"relaxation_and_ground_state": ["The learned potential PET-MAD, first guess at the structure, which DFT may not use (12 atoms): 14 s on 4 vCPUs (Intel Xeon).", "r²SCAN+rVV10 single point, 2 runs (12 atoms, spin-polarised): 23 s (36 k-points) and 36 s (24 k-points) on 4 vCPUs (Intel Xeon).", "r²SCAN+rVV10 relaxation, 3 runs (12 atoms): from 21 s (16 k-points, 6 steps) to 30 s (16 k-points, 5 steps) on 4 vCPUs, summing to 78 s.", "r²SCAN+rVV10 relaxation (12 atoms, 120 k-points, 2 steps): 14 s on 16 vCPUs (Intel Xeon).", "r²SCAN+rVV10 single point with band energies, 2 runs (12 atoms, 36 k-points): 30 s (bands at 105 k-points) and 55 s (bands at 82 k-points) on 4 vCPUs.", "Together these used 19 vCPU-minutes."]}}